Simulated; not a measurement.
{"formula": "Mg2Si", "space_group": "Fm-3m", "property": "a structure, formation energy and energy above competing phases from up to four learned potentials", "method": {"name": "a look by learned potentials, starting from the crystal as relaxed in r²SCAN", "program": "UPET 0.3.1; MACE 0.3.16; ASE 3.30", "run_in": "the learned potential PET-MAD", "as_run": ["Learned potentials relaxed the crystal again, with its symmetry kept, so the structure and all values here come from their relaxations and not from DFT's. They give no moments and no gap. This is PET-MAD's structure."], "in_general": "Up to four learned potentials, and not DFT, relax the crystal, its elements and its likeliest competing phases: PET-MAD 1.6 and PET-OMATPES, which learned r²SCAN, and PET-OMat and MACE-MPA-0, which learned PBE. The first that suits it gives the values. None has dispersion or tells magnetic orders apart. For nine in ten dense, nonmagnetic crystals, volume was within 1% of r²SCAN's, and energy above competing phases within 25 meV per atom. ASE relaxes each structure, and our own scripts compare their energies. A gas is taken as a solid, with a fixed correction to r²SCAN's gas in the potentials that learned that functional."}, "notes": ["potential | learned from | space group | volume (Å³ per atom) | formation energy (eV per atom) | height above the lowest mixture (meV per atom)", "Fixed settings of the potentials' relaxations of a crystal and its competing phases, unless a run says otherwise: BFGS moves the atoms and the cell together, in steps of up to 0.15 Å, until the forces are under 0.003 eV/Å or ten energies in a row lie within 0.04 meV per atom. It stops after 300 steps, or fewer in a cell of over 20 atoms, and has then settled only if its energy moved by under 2 meV per atom in the last fifth of those steps."], "values": {"volume_in_a_learned_potential_at_its_own_relaxed_structure_in_Å³_per_atom": 21.14, "formation_energy_in_a_learned_potential_at_its_own_relaxed_structures_in_eV_per_atom": -0.207, "energy_above_competing_phases_in_a_learned_potential_at_its_own_relaxed_structures_in_meV_per_atom": -101}, "structure": {"cell": {"a": 6.338}, "sites": [["Mg", "8c", 0.25, 0.25, 0.25], ["Si", "4a", 0, 0, 0]], "relaxed_in": "r²SCAN", "starting_structure": "a measured one from the Crystallography Open Database"}, "notes_on_the_results": {"notes": ["Learned potentials relaxed the crystal again, with its symmetry kept, so the structure and all values here come from their relaxations and not from DFT's. They give no moments and no gap. This is PET-MAD's structure.", "Relaxed Mg₂Si: space group Fm-3m, 3 atoms in the primitive cell, 21.14 Å³ per atom, 2.01 g/cm³", "{\"group\": \"Fm-3m\", \"cell\": {\"a\": 6.33}, \"sites\": [[\"Mg\", \"8c\", 0.25, 0.25, 0.25], [\"Si\", \"4a\", 0, 0, 0]]}", "Neighbours: Mg has 4 Si at 2.74 Å and 6 Mg at 3.17 Å. Si has 8 Mg at 2.74 Å [cube].", "PET-MAD | r²SCAN | Fm-3m | 21.14 | −0.207 | −101", "PET-OMATPES | r²SCAN | Fm-3m | 21.18 | −0.203 | −108", "PET-OMat | PBE | Fm-3m | 21.50 | −0.148 | −57", "MACE-MPA-0 | PBE | Fm-3m | 21.27 | −0.112 | −69", "Each potential's energies are on its own scale. It relaxed the elements too, and the listed phases that were likeliest to compete: 5 compounds of other formulas. In PET-MAD the energy above these competing phases is −101 meV per atom, which is the height above the mixture.", "In each potential, the lowest mixture is 93% Mg₉Si₅ (from the Materials Project, space group P6_3/m) and 7% elemental Mg (space group P6_3/mmc), by atoms.", "Relaxing the crystal took 2 steps in PET-MAD, 2 steps in PET-OMATPES (from PET-MAD's result), 3 steps in PET-OMat and 2 steps in MACE-MPA-0."]}, "run_times": {"this_calculation": ["The learned potentials MACE-MPA-0, PET-MAD, PET-OMat and PET-OMATPES, relaxation in each, 10 runs: from 16 s (3 atoms) to 37 s (28 atoms) on 4 vCPUs (AMD EPYC), summing to 4.9 min."]}}